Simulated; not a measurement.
{"formula": "C9H7NS", "space_group": "P2_12_12_1", "property": "spin–orbit splittings at the band edges", "method": {"name": "r²SCAN with spin–orbit coupling", "program": "dft", "known_error": "In our tests on 11 semiconductors with no atom heavier than tellurium, r²SCAN's split-off energies were typically 5% under the measured ones (in Carrier and Wei, arXiv:cond-mat/0403409), while its gaps are usually too narrow, and its spin splittings have had only one test against measurement (Sakano et al., arXiv:1205.3005)."}, "notes": ["The bands, and so the gap, were made self-consistent with spin–orbit coupling, with no atom moved.", "Coordinates of k are in the reciprocal axes of the conventional cell.", "The remaining notes are on the crystal's structure and ground state.", "In a crystal of molecules, the gap in r²SCAN+rVV10 was typically 35 to 45% narrower than by G₀W₀ in our tests."], "structure": {"cell": {"a": 5.67, "b": 8.58, "c": 15.374}, "sites": [["C", "4a", 0.0039, 0.0537, 0.4443], ["C", "4a", 0.0209, 0.193, 0.8483], ["C", "4a", 0.0135, 0.5847, 0.7174], ["C", "4a", 0.0405, 0.4318, 0.9961], ["C", "4a", 0.1078, 0.303, 0.2415], ["C", "4a", 0.1375, 0.913, 0.5639], ["C", "4a", 0.1594, 0.7996, 0.6335], ["C", "4a", 0.2143, 0.1274, 0.46], ["C", "4a", 0.2245, 0.5855, 0.7635], ["H", "4a", 0.0592, 0.7981, 0.2238], ["H", "4a", 0.115, 0.5856, 0.1078], ["H", "4a", 0.1234, 0.0003, 0.7681], ["H", "4a", 0.1979, 0.3608, 0.9969], ["H", "4a", 0.1846, 0.1949, 0.8847], ["H", "4a", 0.2076, 0.7762, 0.9252], ["H", "4a", 0.2383, 0.4987, 0.3142], ["N", "4a", 0.1368, 0.1985, 0.1784], ["S", "4a", 0.1408, 0.9524, 0.0468]], "relaxed_in": "r²SCAN+rVV10", "starting_structure": "a measured one from the Crystallography Open Database"}, "values": {"r²SCAN_gap_without_the_coupling_eV": 3.07, "r²SCAN_gap_with_the_coupling_eV": 3.07, "valence_top_at": "near k = (0, 0, 0.33)", "conduction_bottom_at": "near k = (0.4, 0, 0)", "valence_spin_splitting_meV": 0, "conduction_spin_splitting_meV": 1}, "ground_state": {"method": "r²SCAN+rVV10", "program": "dft", "energy_above_hull_meV_per_atom": 215, "magnetic_order": "none"}, "notes_on_the_results": {"notes": ["Without the coupling, neither edge is a threefold level that lies clear of the other bands, so no split-off energy is given.", "Spins at the valence edge: the band's two branches lie within 1 meV of each other. At the zone-boundary point k = (0, 0, 0.5) the level is fourfold, or nearly, so no one linear coefficient describes it.", "Spins at the conduction edge: the band's two branches lie within 1 meV of each other. The edge lies 0.115 Å⁻¹ from the zone-boundary point k = (0.5, 0, 0), where time reversal makes them meet, and 23 meV lower than the band there. That is more than the splitting, so the edge has been moved by something else, and no linear coefficient describes it.", "The remaining notes are on the crystal's structure and ground state.", "Its volume ends 6% smaller than in the measured structure from which it began. The calculation leaves out thermal and zero-point expansion."]}, "run_times": {"this_property": ["r²SCAN single point (72 atoms, 12 k-points): 49 s on 4 vCPUs (Intel Xeon).", "r²SCAN single point (72 atoms, 60 k-points): 41 s on 16 vCPUs (Intel Xeon).", "r²SCAN single point with band energies, 2 runs (72 atoms, 12 k-points): 35 s (bands at 13 k-points) and 53 s (bands at 37 k-points) on 16 vCPUs (Intel Xeon).", "r²SCAN+SOC single point with band energies (72 atoms, 12 k-points, with a search for the band edges over many further k-points): 5.2 min on 16 vCPUs (Intel Xeon).", "Together these used 2.0 vCPU-hours."]}}